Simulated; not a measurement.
{"formula": "Cs2HgNpBr6", "space_group": "Pmmn", "property": "relaxed structure and formation energy", "method": {"name": "r²SCAN+U (U = 1 eV on Np)", "program": "dft", "known_error": "On 18 oxides and halides of Np and Pu in our tests, each left out of the fit of its elements' energies, it missed measured formation enthalpies by 0.04 eV per atom on average, but, partly against estimated enthalpies, it put some halides 0.05 to 0.27 too low."}, "notes": ["The values with spin–orbit coupling rest on a further run, with no atom moved and the spins started along c. All the others leave it out.", "The hull is built from a list of measured and predicted phases of these elements, in the same method. Most of those were relaxed by a learned potential and then loosely by DFT, which in a few left the potential's cell as it was.", "The energies of the metals with a U, and of O₂, F₂ and Cl₂, each have a shift that is fitted to measured formation enthalpies.", "In our tests on halides, partly against estimated enthalpies, the method favoured trivalent Np too much, by up to 0.25 eV per atom, which bears on the energy above the hull.", "A label such as Br1 counts that element's sites, in the structure's order.", "The formation energy is relative to bcc Cs, solid Hg, Np's fitted energy and solid Br₂.", "Our list of phases has no other structure of this formula, so none was compared.", "The moments on neptunium are the spins alone, without the orbital moment, which opposes the spin and is usually as large or larger. The real moments on neptunium, and their order, may be quite different, or they may vanish.", "Neptunium has no stable isotope, so this crystal is radioactive.", "Its gap is called direct or indirect in the zone of the magnetic cell, which is twice as large as the crystal's primitive cell and folds its bands.", "The formation energy isn't corrected for spin–orbit coupling.", "In our tests on NpO₂ and PuO₂, the gap in r²SCAN+U was 0.9 to 1.4 eV too narrow (against the measured gaps in McCleskey et al., J. Appl. Phys. 113, 013515, 2013).", "r²SCAN+U can choose the wrong magnetic order, or give one to a crystal that really has none."], "caution": "Some of these results are doubtful; see the notes after them.", "structure": {"origin_choice": 2, "cell": {"a": 7.847, "b": 11.845, "c": 10.497}, "sites": [["Cs", "4e", 0.25, 0.0209, 0.1768], ["Hg", "2a", 0.25, 0.25, 0.6577], ["Np", "2b", 0.25, 0.75, 0.828], ["Br", "4e", 0.25, 0.5156, 0.8305], ["Br", "4f", 0.0054, 0.25, 0.3522], ["Br", "4f", 0.5048, 0.25, 0.9801]], "relaxed_in": "r²SCAN+U (U = 1 eV on Np)", "before_relaxation": {"source": "a calculated one from the Alexandria database", "space_group": "Pmmn", "origin_choice": 2, "cell": {"a": 7.97, "b": 12.019, "c": 10.629}, "sites": [["Cs", "4e", 0.25, 0.0246, 0.1743], ["Hg", "2a", 0.25, 0.25, 0.6517], ["Np", "2b", 0.25, 0.75, 0.8283], ["Br", "4e", 0.25, 0.5184, 0.8294], ["Br", "4f", 0.0026, 0.25, 0.3498], ["Br", "4f", 0.5088, 0.25, 0.9815]]}}, "values": {"formation_energy_eV_per_atom": -1.656, "energy_above_hull_meV_per_atom": 96, "band_gap_eV": 1.61, "gap_is_direct": true, "least_direct_gap_eV": 1.61, "density_g_per_cm3": 4.03, "volume_Å3_per_atom": 48.79, "magnetic_order": "antiferromagnetic", "kind_of_order_is_decided_in_this_method": false, "net_moment_μB_per_formula_unit": 0.0, "band_gap_with_spin_orbit_eV": 1.59, "dimensions_of_bonding": 3, "is_polar": false, "nearest_neighbours_Å": {"Np–Br": 2.76, "Hg–Br": 3.63, "Cs–Br": 3.66}, "neighbours": {"Cs": "9 Br at 3.66 to 4.09 Å", "Hg": "6 Br (2 at 3.63, 2 at 3.74 and 2 at 3.93 Å)", "Np": "6 Br (2 at 2.76, 2 at 2.78 and 2 at 2.79 Å) [NpBr₆ octahedron]", "Br1": "1 Np at 2.78 Å, 1 Hg at 3.63 Å and 3 Cs (1 at 3.66 and 2 at 3.92 Å)", "Br2": "1 Np at 2.76 Å, 1 Hg at 3.74 Å and 2 Cs at 3.80 Å", "Br3": "1 Np at 2.79 Å, 1 Hg at 3.93 Å and 4 Cs (2 at 3.95 and 2 at 4.09 Å)"}, "lowest_mixture_of_other_formulas": [{"formula": "Cs2NpBr5", "space_group": "Pnma", "share_of_atoms": 0.8, "formation_energy_eV_per_atom": -2.06, "structure_is_by_analogy": true}, {"formula": "HgBr", "space_group": "I4/mmm", "share_of_atoms": 0.2, "formation_energy_eV_per_atom": -0.517, "structure_is_from": "the Materials Project"}], "energy_above_that_mixture_meV_per_atom": 96}, "notes_on_the_results": {"notes": ["DFT reaches this structure both by itself and after a learned potential has taken the relaxation's first steps. No distortion of lower symmetry was looked for, except any that an order of spins or orbitals brings, so the crystal may be unstable against one.", "Through its 6 Br, Hg shares corners with 6 Np. Through its 6 Br, Np shares corners with 6 Hg. That count leaves out Cs.", "The magnetic order is undecided, since the lowest states are too close to rank with confidence. The spins lie 7.8 Å or more apart and hardly couple, so they would be paramagnetic at all but the lowest temperatures.", "Occupations of the f shells' natural orbitals, out of 1 for each spin, with U = 1 eV on Np: Np, majority 1.00 × 3, 0.17 × 2, 0.16, 0.00 and minority 0.10 × 2, 0.09, 0.03 × 3, 0.00. These 5f orbitals are found without spin–orbit coupling, which would mix them, so the real states are combinations of them.", "The electrons with a U may settle in several states, and this is the lowest that a search found in this cell."]}, "run_times": {"relaxation_and_ground_state": ["The learned potential PET-OMat, first guess at the structure, which DFT may not use (20 atoms): 11 s on 4 vCPUs (AMD EPYC).", "r²SCAN+U single point, 9 runs (20 atoms): from 45 s (12 k-points, spin-polarised, light settings) to 3.0 min (12 k-points, spin-polarised) on 4 vCPUs, summing to 14 min.", "r²SCAN+U single point, 6 runs (40 atoms, spin-polarised, light settings): from 37 s (6 k-points) to 75 s (8 k-points) on 16 vCPUs (Intel Xeon), summing to 5.0 min.", "r²SCAN+U search for the lowest filling of the orbitals, 3 runs (spin-polarised, light settings): from 47 s (20 atoms, 4 k-points) to 76 s (40 atoms, 2 k-points) on 4 vCPUs (Intel Xeon), summing to 2.8 min.", "r²SCAN+U relaxation, 6 runs (spin-polarised): from 33 s (20 atoms, 12 k-points, 2 steps) to 6.6 min (20 atoms, 12 k-points, 15 steps) on 16 vCPUs, summing to 17 min.", "r²SCAN+U single point with band energies, 2 runs (40 atoms, 24 k-points, spin-polarised): 2.3 min (bands at 32 k-points) and 3.2 min (bands at 43 k-points) on 32 vCPUs (Intel Xeon).", "r²SCAN+U single point with band energies, 2 runs (40 atoms, spin-polarised): 69 s (24 k-points, bands at 8 k-points) and 2.2 min (4 k-points, bands at 13 k-points) on 16 vCPUs.", "r²SCAN+U+SOC single point with band energies (40 atoms, 4 k-points, bands at 13 k-points): 9.2 min on 32 vCPUs (AMD EPYC).", "Together these used 16 vCPU-hours."]}}